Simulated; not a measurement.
{"formula": "CoNi2AuN", "space_group": "P4/mmm", "property": "relaxed structure and formation energy", "method": {"name": "r²SCAN", "program": "dft", "known_error": "On magnetic metals in our tests, it missed measured formation enthalpies by 0.08 eV per atom and volumes by 2% on average. Its competing phases and elements may have used any of our builds. Put on one zero, their energies agreed within 0.13 meV per atom in nine of ten, but about one magnetic run in fifty ended in another state."}, "notes": ["A learned potential took the relaxation's first steps, and DFT finished it. No distortion of lower symmetry was looked for, except any that an order of spins or orbitals brings, so the crystal may be unstable against one.", "The values with spin–orbit coupling rest on a further run, with no atom moved and the spins started along c. All the others leave it out.", "The hull is built from a list of measured and predicted phases of these elements, in the same method. Most of those were relaxed by a learned potential and then loosely by DFT, which in a few left the potential's cell as it was.", "In our tests the cohesive energies of 22 transition metals missed by 0.4 eV per atom on average, and a compound carries its elements' errors in proportion.", "The states at the Fermi level are averaged over about 0.1 eV.", "Our list of phases has no other structure of this formula, so none was compared.", "r²SCAN can give a metal moments that are too large, or that the real one lacks, and can choose the wrong order."], "values": {"formation_energy_eV_per_atom": -0.021, "energy_above_hull_meV_per_atom": 10, "cohesive_energy_eV_per_atom": 4.47, "band_gap_eV": 0.0, "states_at_fermi_level_per_eV_per_atom": 0.5, "unenhanced_sommerfeld_coefficient_mJ_per_K2_per_mol_of_atoms": 1.19, "density_g_per_cm3": 11.55, "volume_Å3_per_atom": 11.14, "magnetic_order": "ferromagnetic", "kind_of_order_is_decided_in_this_method": true, "net_moment_μB_per_formula_unit": 2.35, "formation_energy_with_spin_orbit_eV_per_atom": -0.028, "band_gap_with_spin_orbit_eV": 0.0, "states_at_fermi_level_with_spin_orbit_per_eV_per_atom": 0.47, "dimensions_of_bonding": 3, "is_polar": false, "nearest_neighbours_Å": {"Co–N": 1.88, "Ni–N": 1.93, "Ni–Au": 2.69}, "neighbours": {"Co": "2 N at 1.88 Å (180° apart), 8 Ni at 2.69 Å and 4 Au at 2.72 Å", "Ni": "2 N at 1.93 Å (180° apart), 4 Co at 2.69 Å, 4 Au at 2.69 Å and 4 Ni at 2.72 Å", "Au": "8 Ni at 2.69 Å and 4 Co at 2.72 Å [cuboctahedron]", "N": "2 Co at 1.88 Å and 4 Ni at 1.93 Å [NCo₂Ni₄ octahedron]"}, "shortest_distances_of_other_pairs_Å": {"Co–Co": 3.75, "Au–Au": 3.75}, "lowest_mixture_of_other_formulas": [{"formula": "Ni3AuN", "space_group": "Pm-3m", "share_of_atoms": 0.556, "formation_energy_eV_per_atom": -0.044, "structure_is_by_analogy": true}, {"formula": "Co3Ni", "space_group": "P6_3/mmc", "share_of_atoms": 0.267, "formation_energy_eV_per_atom": -0.021, "structure_is_from": "the Materials Project"}, {"formula": "N2", "space_group": "Pa-3", "share_of_atoms": 0.089, "formation_energy_eV_per_atom": -0.016, "structure_is_from": "the Materials Project"}, {"formula": "Au", "share_of_atoms": 0.089}], "energy_above_that_mixture_meV_per_atom": 10}, "structure": {"cell": {"a": 3.853, "c": 3.751}, "sites": [["Co", "1a", 0, 0, 0], ["Ni", "2e", 0, 0.5, 0.5], ["Au", "1c", 0.5, 0.5, 0], ["N", "1b", 0, 0, 0.5]], "relaxed_in": "r²SCAN", "before_relaxation": {"source": "a calculated one from the Alexandria database", "space_group": "P4/mmm", "cell": {"a": 3.863, "c": 3.79}, "sites": [["Co", "1a", 0, 0, 0], ["Ni", "2e", 0, 0.5, 0.5], ["Au", "1c", 0.5, 0.5, 0], ["N", "1b", 0, 0, 0.5]]}}, "notes_on_the_results": {"notes": ["The formation energy is relative to ferromagnetic fcc Co (lower in r²SCAN than its usual form), ferromagnetic fcc Ni, fcc Au and N₂ molecules."]}, "run_times": {"relaxation_and_ground_state": ["The learned potential PET-OMat, first guess at the structure, which DFT may not use (5 atoms): 12 s on 4 vCPUs (Intel Xeon).", "r²SCAN single point, 13 runs: from 5 s (5 atoms, 150 k-points, spin-polarised) to 27 s (10 atoms, 384 k-points, spin-polarised, light settings) on 4 vCPUs (AMD EPYC), summing to 2.5 min.", "r²SCAN single point, 3 runs (spin-polarised): from 15 s (10 atoms, 800 k-points) to 45 s (20 atoms, 448 k-points) on 16 vCPUs (AMD EPYC), summing to 81 s.", "r²SCAN relaxation (5 atoms, 686 k-points, spin-polarised, 5 steps): 12 s on 4 vCPUs (AMD EPYC).", "r²SCAN relaxation, 3 runs (spin-polarised, 5 steps): from 13 s (10 atoms, 7×7×7 k-mesh) to 44 s (20 atoms, 160 k-points) on 16 vCPUs (AMD EPYC), summing to 71 s.", "r²SCAN single point with band energies (5 atoms, 1,792 k-points, bands at 322 k-points, spin-polarised): 14 s on 16 vCPUs (AMD EPYC).", "r²SCAN single point with density of states (5 atoms, 432 k-points, 3,456-point k-mesh for the density of states, spin-polarised): 23 s on 4 vCPUs (AMD EPYC).", "r²SCAN+SOC single point with density of states (5 atoms, 432 k-points, 3,456-point k-mesh for the density of states): 21 s on 16 vCPUs (AMD EPYC).", "Together these used 63 vCPU-minutes."]}}